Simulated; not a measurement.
{"formula": "Y6MoO12", "space_group": "R-3", "property": "shifts of the vibrations at Γ with pressure", "method": {"name": "harmonic modes at Γ, from force constants by perturbation theory in r²SCAN, in cells with 2% less and more volume, with the shape and atoms relaxed", "program": "The DFT code, with our own scripts for the modes and their slopes", "known_error": "In our tests on 14 insulators without moments, half of 62 measured slopes, all under 10 cm⁻¹ per GPa, were met within 0.4, and nine in ten within 1.1."}, "notes": ["A Grüneisen parameter is −d ln ν/d ln V, and a slope is that times the frequency over the bulk modulus, both at zero pressure and 0 K.", "In our tests, two codes' Grüneisen parameters differed by up to 0.15 for lines above 170 cm⁻¹, and mostly by up to 0.4 for those from 90 to 150, and none under 90 was compared. For a line near 90 cm⁻¹ that pressure softens fast, they were −5.9 and −4.4.", "Polar modes are taken at their transverse frequencies.", "The remaining notes are on the crystal's structure and ground state.", "The gap in r²SCAN is typically 20 to 30% too narrow, by our tests."], "values": {"highest_mode_slope_cm-1_per_GPa": 4.7, "highest_mode_gruneisen_parameter": 0.96, "least_gruneisen_parameter_of_modes_from_50_cm-1": 0.83, "modes": [{"frequency_cm-1": 112, "symmetry": "Eg", "allowed_in": "Raman", "gruneisen_parameter": 1.9, "slope_cm-1_per_GPa": 1.4, "kinetic_energy_and_motion": "Y 88%"}, {"frequency_cm-1": 169, "symmetry": "Ag", "allowed_in": "Raman", "gruneisen_parameter": 1.4, "slope_cm-1_per_GPa": 1.6, "kinetic_energy_and_motion": "Y 90%"}, {"frequency_cm-1": 206, "symmetry": "Ag", "allowed_in": "Raman", "gruneisen_parameter": 1.74, "slope_cm-1_per_GPa": 2.3, "kinetic_energy_and_motion": "Y 64%, O 36%"}, {"frequency_cm-1": 268, "symmetry": "Ag", "allowed_in": "Raman", "gruneisen_parameter": 1.3, "slope_cm-1_per_GPa": 2.2, "kinetic_energy_and_motion": "O 51%, Y 49%"}, {"frequency_cm-1": 352, "symmetry": "Ag", "allowed_in": "Raman", "gruneisen_parameter": 1.19, "slope_cm-1_per_GPa": 2.7, "kinetic_energy_and_motion": "O 100%; stretches Y–O"}, {"frequency_cm-1": 412, "symmetry": "Ag", "allowed_in": "Raman", "gruneisen_parameter": 0.9, "slope_cm-1_per_GPa": 2.4, "kinetic_energy_and_motion": "O 99%; bends MoO₆ groups"}, {"frequency_cm-1": 436, "symmetry": "Eg", "allowed_in": "Raman", "gruneisen_parameter": 0.83, "slope_cm-1_per_GPa": 2.3, "kinetic_energy_and_motion": "O 98%; bends MoO₆ groups"}, {"frequency_cm-1": 464, "symmetry": "Ag", "allowed_in": "Raman", "gruneisen_parameter": 1.5, "slope_cm-1_per_GPa": 4.5, "kinetic_energy_and_motion": "O 98%; stretches Y–O"}, {"frequency_cm-1": 537, "symmetry": "Ag", "allowed_in": "Raman", "gruneisen_parameter": 1.33, "slope_cm-1_per_GPa": 4.6, "kinetic_energy_and_motion": "O 98%; stretches Y–O"}, {"frequency_cm-1": 761, "symmetry": "Ag", "allowed_in": "Raman", "gruneisen_parameter": 0.96, "slope_cm-1_per_GPa": 4.7, "kinetic_energy_and_motion": "O 100%; stretches Mo–O symmetrically"}], "other_modes_as_cm-1_and_gruneisen_parameter": [[122, 4.7], [126, 2.1], [148, 2.3], [157, 2.1], [159, 2.3], [190, 1.86], [212, 2.3], [215, 1.44], [246, 1.28], [252, 1.69], [259, 1.48], [288, 1.23], [315, 1.9], [334, 1.46], [339, 1.35], [367, 1.17], [383, 1.11], [391, 1.56], [392, 1.43], [428, 1.34], [484, 1.57], [527, 1.41], [555, 1.58], [571, 0.99]], "bulk_modulus_GPa": 155, "percent_change_of_axes_for_1_percent_of_volume": {"a": 0.33, "c": 0.33}}, "structure": {"cell": {"a": 9.75, "c": 9.326}, "sites": [["Y", "18f", 0.0424, 0.2551, 0.6439], ["Mo", "3a", 0, 0, 0], ["O", "18f", 0.032, 0.2235, 0.4003], ["O", "18f", 0.0382, 0.1828, 0.888]], "relaxed_in": "r²SCAN", "starting_structure": "a calculated one from the Materials Cloud three-dimensional crystals database, as copied in the data set Massive Atomic Diversity"}, "ground_state": {"method": "r²SCAN", "program": "dft", "energy_above_hull_meV_per_atom": 0, "magnetic_order": "none"}, "notes_on_the_results": {"notes": ["2 more frequencies, from 579 to 643 cm⁻¹, aren't listed.", "A separate calculation of its harmonic spectrum, by frozen waves, found no imaginary mode at its own wavevectors."]}, "run_times": {"this_property": ["r²SCAN relaxation in a fixed cell, 5 runs (19 atoms, 160 k-points): from 11 s to 37 s (both of those: 3 steps) on 16 vCPUs, summing to 2.0 min.", "r²SCAN DFPT Γ-point phonons with their ground state, 3 runs (19 atoms, 81 k-points): 3.4 to 5.7 min each on 16 vCPUs (AMD EPYC), summing to 13 min.", "Together these used 4.0 vCPU-hours."]}}